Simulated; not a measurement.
{"formula": "CaCu2Al3", "space_group": "Cmcm", "property": "optical response and colour of a metal", "method": {"name": "r²SCAN", "program": "dft", "known_error": "In our tests on 21 metals, its reflectance near 633 nm missed the measured one by 4 percentage points in the median, but by 19 to 28 in copper, TiN and AuAl₂, and in an earlier test by 38 in VN."}, "notes": ["The spectrum is that of independent particles, without local fields or spin–orbit coupling. The free electrons' damping isn't calculated, but taken as 0.1 eV. The transitions between bands are smeared by 0.1 eV, and their lifetimes, which would smooth peaks and dips, are left out.", "A reflectance is a flat surface's at normal incidence, and the colour is that of its mirror reflection in daylight. They and ε are means over polarisations. The film is free-standing and has that mean ε, and the sunlight is AM1.5G. The sphere is far smaller than the wavelength, and a value for a range is a mean over photon energy.", "r²SCAN puts the filled d bands of Cu too high, so any transitions from them begin too low, in a true metal by some tenths of an eV.", "The lowest plasmon is taken as the first energy at which ε₁ rises through zero with an ε₂ under 2, or under 5 if that zero is sharp. The strongest peak of energy loss can lie far higher. Over 8 eV ε₁ often grazes zero, so the plasmon can be many eV wide, and another zero could have counted. Its energy hasn't been tested against measurement."], "values": {"unscreened_plasma_energy_of_free_electrons_eV": 3.22, "least_unscreened_plasma_energy_over_polarisations_eV": 2.29, "polarisation_of_plasmon_and_onset": "along b", "lowest_plasmon_eV": 13.5, "interband_onset_eV": null, "reflectance_percent": {"450 nm": 65, "550 nm": 61, "633 nm": 59, "650 nm": 59}, "permittivity_at_633_nm": {"ε1": 2.9, "ε2": 31}, "interband_ε2": {"0.5 eV": 39, "0.75 eV": 24, "1 eV": 24, "1.25 eV": 35, "1.5 eV": 34, "2 eV": 31, "3 eV": 16, "5 eV": 5.1}, "colour_CIELAB": {"L*": 82, "a*": 0, "b*": -3, "C*": 3}, "sunlight_absorbed_by_an_opaque_piece_percent": 41, "daylight_through_a_10_nm_film_percent": 14, "width_of_hyperbolic_range_eV": 0.0, "absorption_of_a_small_sphere_in_water_um2_per_um3": {"400 to 700 nm": 11, "700 to 1350 nm": 3.6}, "mean_interband_ε2_from_800_to_2500_nm": 30}, "structure": {"cell": {"a": 10.141, "b": 8.141, "c": 5.081}, "sites": [["Ca", "4c", 0, 0.1635, 0.25], ["Cu", "8e", 0.291, 0, 0], ["Al", "4c", 0, 0.5621, 0.25], ["Al", "8g", 0.1928, 0.7733, 0.25]], "relaxed_in": "r²SCAN", "starting_structure": "a calculated one from the Alexandria database"}, "ground_state": {"method": "r²SCAN", "program": "dft", "energy_above_hull_meV_per_atom": 22, "magnetic_order": "none"}, "notes_on_the_results": {"notes": ["The free electrons' plasma energy is 3.22 eV (2.3 along a, 3.6 along b and 3.5 along c). The plasmon is given for light polarised along b, where the crystal conducts best. That polarisation's ε₁ first rises through zero at 0.74 eV, but with an ε₂ of 24 that is too damped to count as a plasmon. The lowest zero that is sharp, or has little loss, is the plasmon at 13.50 eV.", "Up to 8 eV, the mean ε₂ of the transitions between bands has a local peak of 33 at 1.4 eV. For light polarised along b, the ε₂ of the transitions between bands is already over 1 at 0.3 eV, the lowest energy that is looked at, so no onset is given. A clear window, in which it stays under 1 just above the plasmon, is looked for only where the plasmon lies under 5 eV.", "At 633 nm, by axis, ε is −1.4 + 34i along a, 0.94 + 34i along b and 9.2 + 25i along c. Depending on the polarisation, it reflects 62% along a, 62% along b and 53% along c, a contrast of 9 points.", "The absorption of a small sphere of it in water has no strong, clear peak between 0.5 and 5 eV, but rises to 102 μm² per μm³ by 5 eV. The sphere's plasmon needs ε₁ near −3.5 and a small ε₂.", "From 1.77 eV to 2.37 eV, ε₁ is negative for one polarisation and positive for another, and that is the widest of several such stretches. But to count as hyperbolic it has to be larger in size than ε₂ in both, and no such range is 0.05 eV wide. Within that stretch it comes nearest at 2.24 eV, where ε is −7.3 + 29i along a, −1.5 + 26i along b and 8.3 + 31i along c.", "The remaining notes are on the crystal's structure and ground state.", "The crystal lies 22 meV per atom above another structure of this formula, one from Alexandria in space group P6/mmm."]}, "run_times": {"this_property": ["r²SCAN single point with independent-particle optics (12 atoms, 288 k-points, 144-point k-mesh for the optics, 130 bands, k·p interpolation between the k-points): 87 s on 4 vCPUs (AMD EPYC)."]}}